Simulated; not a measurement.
{"formula": "SmCrO4", "space_group": "I4_122", "property": "infrared spectrum", "method": {"name": "r²SCAN+U (U = 1 eV on Cr), from the harmonic vibrations at Γ and the Born charges, with those charges from Berry phases, and with the electronic permittivity in HSE06", "program": "our DFT code", "known_error": "In our tests of r²SCAN on 200 measured infrared and Raman lines of 41 crystals, half of the frequencies were within 1.6% and nine in ten within 7%, soft ones worst, but no intensity was compared with a measurement; none of those tests used our PAW files with 4f in the core or was on a magnet."}, "notes": ["In our tests HSE06's electronic permittivity was 5% below the measured one in MnO, and 7 to 25% below PBEsol+U's in four oxides.", "By symmetry, the optical modes are 3A1 + 5B1 + 3B2, seen in Raman spectra alone; 4A2, seen in infrared spectra alone; and 9E, seen in both Raman and infrared spectra.", "Only a few kinds of bond are examined in naming a mode's motion, so it may also stretch others.", "The lines are at their harmonic, transverse frequencies. Stability away from Γ wasn't calculated. Intensities are areas, averaged over directions and for a mole of the formula as it's written. A relative one has the largest as 100, and is null where symmetry forbids the line. Brackets give the direction of the field that is absorbed. Only the main shares of the kinetic energy are given.", "The remaining notes are on the crystal's structure and ground state.", "Sm is calculated as trivalent, with its 4f electrons held in the core, so their moment and levels are left out. Its PAW file is pslibrary's, regenerated with an added f projector that was set by agreement with VASP.", "Sm's empty 4f level may really lie below the conduction band, and narrow the gap.", "r²SCAN+U can choose the wrong magnetic order, or give one to a crystal that really has none.", "With a U, an order of the d orbitals can distort a crystal far more than it really does."], "structure": {"cell": {"a": 7.25, "c": 6.336}, "sites": [["Sm", "4a", 0, 0, 0], ["Cr", "4b", 0, 0, 0.5], ["O", "16g", 0.0052, 0.1799, 0.3291]], "relaxed_in": "r²SCAN+U (U = 1 eV on Cr)", "starting_structure": "a measured one from the Crystallography Open Database"}, "values": {"infrared_active_lines": 13, "strongest_line_cm-1": 747, "its_intensity_km_per_mol": 2123, "total_intensity_km_per_mol": 5849, "highest_polar_longitudinal_frequency_cm-1": 943, "lines": [{"frequency_cm-1": 83, "symmetry": "B1", "relative_intensity": null, "raman_active": true, "kinetic_energy": "O 99%", "motion": "turns CrO₄ groups"}, {"frequency_cm-1": 112, "symmetry": "E (⊥ c)", "relative_intensity": 0, "raman_active": true, "kinetic_energy": "Sm 64%, Cr 20%, O 15%"}, {"frequency_cm-1": 128, "symmetry": "B1", "relative_intensity": null, "raman_active": true, "kinetic_energy": "Sm 88%"}, {"frequency_cm-1": 154, "symmetry": "E (⊥ c)", "relative_intensity": 0, "raman_active": true, "kinetic_energy": "O 66%, Sm 25%"}, {"frequency_cm-1": 168, "symmetry": "A2 (∥ c)", "relative_intensity": 0, "raman_active": false, "kinetic_energy": "O 100%", "motion": "turns CrO₄ groups"}, {"frequency_cm-1": 172, "symmetry": "E (⊥ c)", "relative_intensity": 17, "raman_active": true, "kinetic_energy": "O 37%, Sm 37%, Cr 26%"}, {"frequency_cm-1": 215, "symmetry": "A2 (∥ c)", "relative_intensity": 36, "raman_active": false, "kinetic_energy": "O 51%, Sm 40%", "motion": "stretches Sm–O"}, {"frequency_cm-1": 246, "symmetry": "E (⊥ c)", "relative_intensity": 0, "raman_active": true, "kinetic_energy": "O 58%, Cr 32%", "motion": "stretches Sm–O"}, {"frequency_cm-1": 252, "symmetry": "B1", "relative_intensity": null, "raman_active": true, "kinetic_energy": "O 50%, Cr 39%", "motion": "shifts CrO₄ groups"}, {"frequency_cm-1": 252, "symmetry": "B2", "relative_intensity": null, "raman_active": true, "kinetic_energy": "O 100%", "motion": "bends CrO₄ groups"}, {"frequency_cm-1": 279, "symmetry": "E (⊥ c)", "relative_intensity": 7, "raman_active": true, "kinetic_energy": "O 94%", "motion": "turns CrO₄ groups"}, {"frequency_cm-1": 295, "symmetry": "E (⊥ c)", "relative_intensity": 0, "raman_active": true, "kinetic_energy": "O 75%, Cr 25%", "motion": "bends CrO₄ groups"}, {"frequency_cm-1": 317, "symmetry": "A1", "relative_intensity": null, "raman_active": true, "kinetic_energy": "O 100%", "motion": "bends CrO₄ groups"}, {"frequency_cm-1": 373, "symmetry": "A1", "relative_intensity": null, "raman_active": true, "kinetic_energy": "O 100%", "motion": "bends CrO₄ groups"}, {"frequency_cm-1": 378, "symmetry": "E (⊥ c)", "relative_intensity": 1, "raman_active": true, "kinetic_energy": "O 88%", "motion": "bends CrO₄ groups"}, {"frequency_cm-1": 412, "symmetry": "A2 (∥ c)", "relative_intensity": 6, "raman_active": false, "kinetic_energy": "O 57%, Cr 40%", "motion": "bends CrO₄ groups"}, {"frequency_cm-1": 437, "symmetry": "B2", "relative_intensity": null, "raman_active": true, "kinetic_energy": "O 100%", "motion": "bends CrO₄ groups"}, {"frequency_cm-1": 438, "symmetry": "B1", "relative_intensity": null, "raman_active": true, "kinetic_energy": "O 73%, Cr 27%", "motion": "bends CrO₄ groups"}, {"frequency_cm-1": 747, "symmetry": "E (⊥ c)", "relative_intensity": 100, "raman_active": true, "kinetic_energy": "O 74%, Cr 26%", "motion": "stretches Cr–O antisymmetrically"}, {"frequency_cm-1": 785, "symmetry": "B2", "relative_intensity": null, "raman_active": true, "kinetic_energy": "O 100%", "motion": "stretches Cr–O symmetrically"}, {"frequency_cm-1": 795, "symmetry": "A2 (∥ c)", "relative_intensity": 79, "raman_active": false, "kinetic_energy": "O 68%, Cr 32%", "motion": "stretches Cr–O antisymmetrically"}, {"frequency_cm-1": 809, "symmetry": "B1", "relative_intensity": null, "raman_active": true, "kinetic_energy": "O 73%, Cr 27%", "motion": "stretches Cr–O antisymmetrically"}, {"frequency_cm-1": 844, "symmetry": "E (⊥ c)", "relative_intensity": 26, "raman_active": true, "kinetic_energy": "O 69%, Cr 31%", "motion": "stretches Cr–O antisymmetrically"}, {"frequency_cm-1": 888, "symmetry": "A1", "relative_intensity": null, "raman_active": true, "kinetic_energy": "O 100%", "motion": "stretches Cr–O symmetrically"}]}, "ground_state": {"method": "r²SCAN+U", "program": "our DFT code", "energy_above_hull_meV_per_atom": 0, "magnetic_order_without_4f_moments": "ferromagnetic"}, "notes_on_the_results": {"notes": ["The Born charges, as means over directions and each element's atoms, are 4.56 for Sm, 3.85 for Cr and −2.10 for O. A line's dipole needn't follow from the mean Born charges, since their principal values run from 2.59 to 5.01 for Cr and from −3.93 to −0.78 for O.", "The remaining notes are on the crystal's structure and ground state.", "The crystal's structure is within 0.1 Å of space group I4_1/amd.", "The crystal's relaxation began in space group I4_1/amd with 12 atoms in the primitive cell, and didn't keep that symmetry.", "In our tests on oxides of tetravalent or pentavalent Cr, so narrow a gap in r²SCAN with a U was typically a quarter of HSE06's. So it may be several times too narrow, though the only one that we could set against measurement was too wide."]}, "run_times": {"this_property": ["Our DFT code, r²SCAN+U finite-difference Γ-point phonons with their ground state (12 atoms, 6×6×6 k-mesh, spin-polarised): 7.9 min on 16 vCPUs (Intel Xeon).", "Our DFT code, r²SCAN+U single point with Berry-phase polarisation (12 atoms, 6×6×6 k-mesh, spin-polarised): 26 s on 4 vCPUs (AMD EPYC).", "Our DFT code, r²SCAN+U single point with Berry-phase polarisation, 10 runs (12 atoms, 6×6×6 k-mesh, spin-polarised): 17 to 44 s each on 16 vCPUs, summing to 4.7 min.", "Our DFT code, HSE06 single point (12 atoms, 45 k-points, spin-polarised): 1.9 min on 16 vCPUs (AMD EPYC).", "Our DFT code, HSE06 DFPT permittivity and Born charges with their ground state (12 atoms, 45 k-points, spin-polarised): 16 min on 32 vCPUs (AMD EPYC).", "Together these used 12 vCPU-hours."]}}